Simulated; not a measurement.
{"property": "capture of carriers at a defect's level", "host": "4H-SiC", "formula": "SiC", "space_group": "P6_3mc", "defect": "Mg on a site of Si next to an interstitial F", "symbol": "Mg_Si–F_i", "level": "(-1/-2)", "lies_on": "the hexagonal site of Si", "method": "Every value is calculated by DFT, and not measured, in our plane-wave PAW DFT code. Each is under its method's name: the screened hybrid HSE06; DD-r²SCAN, which is r²SCAN with a share of 1/ε∞ = 0.151 of unscreened exact exchange; the middle-range hybrid HISS; or plain r²SCAN, whose gap is too narrow. The cell has 160 sites, on r²SCAN's lattice, with a shifted 2×2×2 k-mesh and smooth cutoffs centred on 510 eV (HSE06 and HISS) and 570 eV (DD-r²SCAN and r²SCAN). Each charge's start came from a search of many sites, shapes and spins in r²SCAN and HSE06, on an earlier build. HSE06 relaxed those starts. To find two states that a downhill path joins, one charge's structure is then given the other charge and relaxed. Each method relaxed both states at those spins, and followed each along the line through the minima, with closed shells kept unpolarised. Lower electronic states were searched for at both minima's structures, and not at the other points. The points take a looser SCF tolerance than the default, which moved a test's energy by under 0.2 meV. Where the carrier leaves its orbital on the defect, the difference of the two curves is extended as a straight line. Levels have Kumagai and Oba's correction (Phys. Rev. B 89, 195205), and count from that method's own band edges. The ions beyond the cell are added, as a second vibration that a point charge displaces, to the relaxation energies, Huang–Rhys factors, light, barriers and cross-sections. Cross-sections follow Alkauskas, Yan and Van de Walle (Phys. Rev. B 90, 075202), on each method's anharmonic curves. All take HSE06's electron–phonon coupling with the bands within 26 meV of the edge, uncorrected for the cell's charge, and a point charge's Sommerfeld factor at HSE06's harmonic mean mass. That analysis is by our own code. There is no spin–orbit coupling, dispersion term, vibrational entropy or narrowing of the gap by vibrations.", "lab_check": {"result": "This kind missed most of the marks that were set before it was compared with measurements. Only its levels passed. The figures are HSE06's, mostly for Si, Ge and GaN, and no gate oxide or silicon nitride was checked.", "levels": "Passed in HSE06 and DD-r²SCAN, and missed in the other two. 55 of 57 were found, and missed by 0.13 eV on average (10% of the gap), and by up to 0.67. DD-r²SCAN's missed by 0.13, HISS's by 0.18 and r²SCAN's by 0.28. Differences within a host missed by 0.14 eV, which is 90% of their mean size, though those over 0.2 eV had the right sign in 93% of pairs. The only three in oxides (Ga₂O₃ and ZnO) were all about 0.4 eV too shallow (34 to 71% of their depth). HSE06's gaps of GaN and AlN are 8% too narrow, and the other hybrids' 5 to 16% too wide. Oxides' gaps may be further off.", "relaxation_energies": "Missed. 20 were too large by 0.17 eV on average (53% of the measured mean), as an offset and not a factor, and the other hybrids' were larger still. In GaN about 0.07 eV of that comes from how the measured ones are defined. Changes within a host were good to 28%, and those over 0.1 eV had the right sign in 96% of pairs. Ten phonon energies were 37% too low, largely as they leave out the ions beyond the cell.", "light": "Missed. All 16 energies were too low, by 0.45 eV on average (17%; DD-r²SCAN's missed by 12% and HISS's by 11%) and by up to 1.3 in ZnO, though changes over 0.2 eV within a host all had the right sign. Ten widths in GaN were within 11% on average, but their order was unreliable.", "cross_sections": "Missed badly. 30 of 44 got a value. The 16 that release under three times their relaxation energy were off by a median factor of 10, and by up to 10⁵. The other 14 were off by a median factor of about 6,000, and by up to 10¹⁰ or more, nearly all too low, as were all 7 at attractive centres.", "barriers": "Missed. The cross-sections' own had a value for only 11, which missed by 0.02 eV on average, or as much as their size. Of the 16 classical barriers on the curves, 8 were under 0.1 eV, and the rest were 0.12 to 2.3 eV. So a high barrier or a small cross-section here doesn't show that the real capture is slow."}, "known_error": "A random sample, of 69 levels of 25 defects, was repeated in HSE06 in a cell about twice as large, at one k-point. In gaps over 2 eV the levels moved by 0.3% of the gap on average, the relaxation energies by 1.5% of their mean and the barriers by 5% of theirs. In narrower gaps those were 1.3%, 7% and 27%, the last mostly in a few cases. Cross-sections typically moved under twofold, but at worst by over 10⁵ (in Ge). By the later, fuller set of those repeats, about one in nine distances between the minima, and one in seven Huang–Rhys factors, moved by 10% or more. Searching 26 crossings in all coordinates changed their barriers by about 20% of their mean, and lowered 5 by over 0.1 eV. In a small cell, VASP's HSE06 repeated 172 sums of the two relaxation energies to 0.3% of their mean in the wider gaps, and to 0.5% in the narrower. In one more it ended in another electronic state, and was 55% higher. A barrier that rests on an extended curve is rough. Searching 61 defects again, with three times the random moves, found a lower state at 7 of their 183 stable charges (4%).", "definitions": "Q is the mass-weighted distance along the straight line from the higher charge's minimum (x = 0) to the lower's (x = 1). A charge's relaxation energy is its energy at the other's structure above its own minimum. Its phonon energy is from the cell's curvature along Q about that minimum, and its Huang–Rhys factor counts the phonons in its relaxation. A barrier on the curves is the least classical energy at which the two states meet, with the carrier at its band's edge. Tunnelling or a crossing off the line can make a real activation energy far lower, and a repulsive centre's field adds to it. Marcus's is (released − λ)²/4λ, for the mean relaxation energy λ, where the two are within twofold. A capture is inverted if it releases more than the final charge's relaxation energy. Light's energies are vertical ones, between the level and that band's edge. They're given where they lie in the gap and both charges keep the carrier on the defect, and don't show that it glows. A width is at half height, for a Gaussian. It takes one vibration along the line for all those in the cell, and so is narrower than they would give wherever soft and stiff ones both take part. A cross-section is for direct capture by many phonons alone, into one final structure, and is the coefficient over √(3kT/m), with the density-of-states mass. It leaves out capture through excited or hydrogen-like states, other vibrations, Auger capture and light, so a real one can be far larger. The carrier is taken to be in its band, though many oxides trap holes by themselves. A host's atom between the sites, with an empty site beside it, has sometimes just swung aside by about 1 Å, with its bonds whole. A small v is a vacancy.", "notes_with_values_in_HSE06_unless_they_name_another_method": ["Some of these results are doubtful; see the notes after them."], "band_gap_eV": {"HSE06": 3.14, "DD-r²SCAN": 3.5, "HISS": 3.68, "r²SCAN": 2.61}, "level_above_valence_band_eV": {"HSE06": 2.2, "DD-r²SCAN": 2.13, "HISS": 2.49, "r²SCAN": 1.58}, "distance_between_the_minima_u½Å": {"HSE06": 9.11, "DD-r²SCAN": 9.06, "HISS": 8.86, "r²SCAN": 9.29}, "longest_move_of_an_atom_Å": {"HSE06": 1.91, "DD-r²SCAN": 1.9, "HISS": 1.86, "r²SCAN": 1.95}, "part_of_each_relaxation_energy_from_ions_beyond_the_cell_eV": 0.09, "states": [{"charge": -1, "net_spin_μB": 0, "structure_in_HSE06": "One Mg lies 0.78 Å from a 4-fold site of Si, with 1 F at 1.78 Å, 3 C at 2.00 to 2.06 Å and 2 Si at 2.61 Å. One F lies between the sites, with 1 C at 1.41 Å and 1 Mg at 1.78 Å. Those two atoms are 1.78 Å apart.", "relaxation_energy_eV": {"HSE06": 1.68, "DD-r²SCAN": 1.57, "HISS": 2.01, "r²SCAN": 1.1}, "phonon_energy_meV": {"HSE06": 40, "DD-r²SCAN": 41, "HISS": 40, "r²SCAN": 41}, "Huang_Rhys_factor": {"HSE06": 40.0, "DD-r²SCAN": 37.0, "HISS": 49.0, "r²SCAN": 25.0}}, {"charge": -2, "net_spin_μB": 1, "structure_in_HSE06": "One Mg lies on a 4-fold site of Si, with 1 F at 1.84 Å and 4 C at 2.03 to 2.42 Å. One F lies between the sites, with 2 Si at 1.78 to 1.99 Å, 1 Mg at 1.84 Å and 3 C at 2.27 to 2.31 Å. Those two atoms are 1.84 Å apart.", "relaxation_is_a_rough_one_from_an_extended_curve_in": "HSE06, DD-r²SCAN, HISS and r²SCAN", "relaxation_energy_eV": {"HSE06": 6.05, "DD-r²SCAN": 5.45, "HISS": 5.9, "r²SCAN": 5.9}, "phonon_energy_meV": {"HSE06": 47, "DD-r²SCAN": 48, "HISS": 47, "r²SCAN": 48}, "Huang_Rhys_factor": {"HSE06": 130.0, "DD-r²SCAN": 110.0, "HISS": 120.0, "r²SCAN": 120.0}}], "electron_capture": {"reaction": "Mg_Si–F_i(-1) + e⁻ → Mg_Si–F_i(-2)", "centre": "repulsive", "energy_released_eV": {"HSE06": 0.94, "DD-r²SCAN": 1.37, "HISS": 1.19, "r²SCAN": 1.03}, "barrier_rests_on_an_extended_curve_in": "HSE06", "barrier_on_the_curves_eV": {"r²SCAN": "not found, as too few points count"}, "absorbed_light_that_frees_the_carrier_eV": {"HSE06": 2.62, "DD-r²SCAN": 2.95, "HISS": 3.2, "r²SCAN": 2.12}, "doubts_on_the_cross_section": "The coupling along the line is very weak, as it is where symmetry forbids it, so other vibrations, or a band just past the edge, may carry the capture.", "direct_multiphonon_cross_section_at_300_K_cm²": {"HSE06": "under 1e-24", "DD-r²SCAN": "under 1e-24", "HISS": "under 1e-24"}, "in_HSE06": {"coupling_eV_per_u½Å": 0.001, "coupling_taken_at": "Mg_Si–F_i(-2)", "Sommerfeld_factor_at_300_K": 0.014}}, "hole_capture": {"reaction": "Mg_Si–F_i(-2) + h⁺ → Mg_Si–F_i(-1)", "centre": "attractive", "energy_released_eV": {"HSE06": 2.2, "DD-r²SCAN": 2.13, "HISS": 2.49, "r²SCAN": 1.58}, "barrier_on_the_curves_eV": {"HSE06": "not found, as the level stops moving", "DD-r²SCAN": "not found, as the level stops moving", "HISS": "not found, as the level stops moving", "r²SCAN": "not found, as the level stops moving"}, "emitted_light_eV": {"HSE06": 0.52, "DD-r²SCAN": 0.56, "HISS": 0.48, "r²SCAN": 0.48}, "no_cross_section": "No usable electron–phonon coupling was obtained."}, "agreement_between_methods": {"the_level_lies": {"in the gap's upper half": "HSE06, DD-r²SCAN, HISS and r²SCAN"}, "the_electron's_capture_is": {"not inverted": "HSE06, DD-r²SCAN, HISS and r²SCAN"}, "the_hole's_capture_is": {"inverted": "HSE06, DD-r²SCAN, HISS and r²SCAN"}, "range_of_λ_among_the_hybrids_as_percent_of_its_mean": 12}, "atoms_in_HSE06": {"orbital_that_takes_the_carrier": "By Löwdin's projections at x = 0.6 and one k-point, which can make like atoms differ, it has 55% on C1 (mostly p) and 14% on F1 (mostly p), and 7% on the half of the atoms that is furthest from the defect.", "bonds_and_near_distances_that_change_most_Å_from_-1_to_-2": ["Si5–F1 3.385 → 1.989", "Si4–F1 2.686 → 1.779", "C1–F1 1.413 → 2.271", "C1–Mg1 3.092 → 2.417", "Si2–Mg1 2.609 → 3.009", "Si3–Mg1 2.613 → 2.951"], "columns": "atom | place at x = 0, in Å from the defect's middle | move to x = 1, in Å | moments at x = 0 and 1, in μB | Bader charges likewise", "nearest_atoms": ["F1 | -0.68 0.31 -0.48 | 0.60 1.40 1.16 | 0.00 0.05 | -0.78 -0.96", "Mg1 | 0.68 -0.31 0.48 | -0.52 0.26 -0.27 | 0.00 0.05 | 1.65 1.65", "C1 | -1.83 1.12 -0.61 | 0.01 -0.07 0.00 | 0.00 0.52 | -1.55 -2.33", "C2 | 0.06 0.04 2.35 | -0.01 -0.06 -0.03 | 0.00 0.01 | -2.90 -2.85", "C3 | 1.85 1.03 -0.50 | -0.02 -0.04 -0.06 | 0.00 0.01 | -2.88 -2.87", "C4 | 0.11 -2.02 -0.50 | -0.07 0.09 -0.02 | 0.00 0.02 | -2.87 -2.90", "Si1 | -1.60 0.99 -2.47 | 0.10 -0.07 0.06 | 0.00 0.05 | 2.89 2.88", "Si2 | 3.24 0.09 0.16 | -0.07 -0.03 0.00 | 0.00 0.00 | 2.85 2.87", "Si3 | 1.61 -2.73 0.16 | -0.04 0.09 0.01 | 0.00 0.01 | 2.86 2.86", "Si4 | -1.52 2.77 0.20 | 0.05 -0.06 0.00 | 0.00 0.03 | 2.87 2.93", "Si5 | 1.64 2.69 0.19 | -0.06 -0.01 -0.03 | 0.00 0.00 | 2.87 2.88", "C5 | -3.11 1.87 -3.04 | 0.06 -0.04 0.05 | 0.00 0.04 | -2.89 -2.83", "C6 | -4.64 0.95 -0.46 | 0.03 -0.02 0.01 | 0.00 0.04 | -2.88 -2.84"]}, "curves_in_HSE06": {"columns": "x | Q in u½Å | the cell's energy in eV above its own minimum, of Mg_Si–F_i(-1) | of Mg_Si–F_i(-2). Brackets mark a point that the curve leaves out, as one charge's electrons are changing their state there or before it, and a dash one that wasn't obtained.", "points": ["-0.38 | -3.46 | 2.589 | (4.221)", "-0.28 | -2.56 | 1.401 | (3.050)", "-0.19 | -1.72 | 0.614 | (2.267)", "-0.10 | -0.88 | 0.155 | (1.810)", "0.00 | 0.00 | 0.000 | (1.657)", "0.10 | 0.91 | 0.153 | (1.812)", "0.20 | 1.82 | 0.594 | (2.256)", "0.30 | 2.73 | 1.268 | (2.932)", "0.40 | 3.64 | 1.973 | (3.636)", "0.50 | 4.56 | 2.402 | (3.878)", "0.60 | 5.47 | 2.402 | 3.067", "0.70 | 6.38 | 2.115 | 1.924", "0.80 | 7.29 | 1.788 | 0.895", "0.90 | 8.20 | 1.584 | 0.225", "1.00 | 9.11 | 1.592 | 0.000", "1.08 | 9.83 | 1.786 | 0.136", "1.17 | 10.63 | (2.281) | 0.597", "1.25 | 11.44 | (3.099) | 1.409", "1.34 | 12.25 | (4.294) | 2.619"]}, "host_crystal": {"primitive_cell_Å": ["3.0779 0.0000 0.0000", "-1.5390 2.6655 0.0000", "0.0000 0.0000 10.0772"], "supercell_matrix": [[0, 4, 0], [2, -1, -1], [-5, -2, 0]], "nearest_image_Å": 12.3, "means_over_directions_in_r²SCAN": {"optical_permittivity": 6.64, "static_permittivity": 10.0, "mean_longitudinal_optical_phonon_meV": 121}, "masses_of_one_band_and_valley_in_HSE06": {"electron": {"density_of_states": 0.35, "harmonic_mean": 0.34}, "hole": {"density_of_states": 1.6, "harmonic_mean": 0.68}}}, "notes_on_the_results": {"notes_with_values_in_HSE06_unless_they_name_another_method": ["This Mg_Si–F_i(-1) lies 0.29 eV above the lowest that was found at that charge, which lies on the quasi-cubic site of Si. The level between the two charges' lowest states, which needs a change of site, is at 2.49 eV from the valence band's edge.", "At the other charge's structure Mg_Si–F_i(-1) has a lower electronic state than the one whose values are given: by 0.56 eV in HSE06 (net spin 2 μB), 0.67 eV in DD-r²SCAN (net spin 2 μB), 0.81 eV in HISS (net spin 2 μB) and 0.38 eV in r²SCAN (net spin 2 μB).", "Mg_Si–F_i(-2) is never the lowest charge (a negative U), by at least 0.19 eV: -1 and -3 are equal at 2.30 eV from the valence band's edge, though their lowest states and its own aren't all on one kind of site.", "In HSE06, DD-r²SCAN, HISS and r²SCAN the level stops moving along the line before it reaches the valence band. An excited state, which an extended curve may follow, or other motions could still take it there, so this doesn't show that holes are captured slowly.", "In HSE06 the carrier changes its orbital on the defect between the minima. The curves keep to one orbital, so barriers beyond that change are less sure.", "In HSE06, DD-r²SCAN, HISS and r²SCAN a curve has a hump between the minima, so the straight line is a poor path, and its barriers, phonon energies and cross-sections may be far off."]}, "run_times": ["HSE06 relaxation and search for lower electronic states in our DFT code, 4 runs (161 atoms): 29 to 43 s each on one H100.", "HSE06 in our DFT code: both charges' relaxations, the points of both curves, and the searches for lower electronic states (161 atoms): 335 s on one H100.", "HSE06 relaxation of the perfect supercell, and band edges in the primitive cell, in our DFT code (160 atoms): 17 s on one H200.", "HSE06 electron–phonon couplings with the band edges in our DFT code (161 atoms): 93 s on one H100.", "DD-r²SCAN in our DFT code: both charges' relaxations, the points of both curves, and the searches for lower electronic states (161 atoms): 486 s on one H100.", "DD-r²SCAN relaxation of the perfect supercell, and band edges in the primitive cell, in our DFT code (160 atoms): 17 s on one H200.", "HISS in our DFT code: both charges' relaxations, the points of both curves, and the searches for lower electronic states (161 atoms): 397 s on one H100.", "HISS relaxation of the perfect supercell, and band edges in the primitive cell, in our DFT code (160 atoms): 24 s on one H200.", "r²SCAN in our DFT code: both charges' relaxations, the points of both curves, and the searches for lower electronic states (161 atoms): 2,286 s on 32 vCPUs (AMD EPYC 9755).", "r²SCAN relaxation of the perfect supercell, and band edges in the primitive cell, in our DFT code (160 atoms): 28 s on 32 vCPUs (AMD EPYC)."]}